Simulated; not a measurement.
{"property": "formation energy and charge levels of a defect in a 2D semiconductor or insulator", "host": "monolayer PdSe₂ (pentagonal)", "formula": "PdSe2", "defect": "Ge on a site of Se", "symbol": "Ge_Se", "series": ["Atoms on a site of Se, in monolayer PdSe₂, with what is put in changing", "Monolayers with Ge on the site of an anion, with the host changing"], "method": "Plane-wave PAW DFT in our DFT code, on a free-standing monolayer that repeats only in its plane, with no symmetry and no vibrations. r²SCAN+rVV10 made 65 rough relaxations in a cell of 48 sites at one k-point, from different sites, remade bonds, random moves and net spins, and from the lowest neutral shapes among 120 relaxations in a learned potential. The search had no starts from the learned potential PET-MAD. In 3,051 other cases its starts gave a neutral form over 0.1 eV (4% of a typical gap) below the other first starts' in 1.0%, and such a form of another defect in 2.4%. That test covered only neutral states. r²SCAN+rVV10 relaxed the lowest few at each charge in the main cell of 72 sites at Γ, and HSE06, which has no dispersion here, relaxed the lowest few of those, and each charge's shape at the next. r²SCAN+rVV10 also tried HSE06's lowest. rev-vdW-DF2 relaxed only r²SCAN+rVV10's lowest, or failing that HSE06's. Each of these three functionals has its own lattice, which is held. Forces were brought under 0.025 eV/Å. The charges from −2 to +2 were tried. The screened hybrid is a single point on HSE06's structure. It is r²SCAN with a share of exact exchange that follows the sheet's calculated screening, from 7% at short range to 100% at long range. Spin–orbit coupling is only in the values that name it, which are single points with any moment along the normal. Each listed charge's lowest state in the main cell was tested by our DFT code's search for lower electronic states. A charged cell is corrected to a lone defect by our own form of the dielectric-slab correction (after Komsa and others, Phys. Rev. X 4, 031044), with r²SCAN+rVV10's static polarisabilities and the far atoms' potentials.", "lab_check_and_known_error": "This kind missed its lab check for levels, sites and ionisation energies, and passed it for the type of doping. The levels were measured by tunnelling in Mo and W dichalcogenides on substrates, while these sheets are free, and are themselves uncertain by 0.1 to 0.35 eV. With spin–orbit shifts added, HSE06's one-electron levels missed 21 measured depths by 0.30 eV on average (14% of the gap, against a mark of 10%), mostly by being shallower, and ordered 87% of clearly different pairs rightly. Its charge transition levels missed 12 by 0.29 eV (15%), the screened hybrid's by 0.27 (14%), and both ordered only 55% rightly. HSE06 had the measured type of doping in 24 of 26 cases, and the site, shape or spin in 10 of 14, some of them measured on thicker crystals, and two hosts' ionisation energies missed by 3% on average. Before doubtful measurements were set aside those were 25 of 29, 10 of 15 and, for three hosts, 6%. No formation energy was checked against a measurement. In r²SCAN+rVV10, and mostly in Mo and W dichalcogenides, a cell about twice as large moved formation energies and levels by 0.02 eV on average (under 1% of the mean energy or gap), though a shallow carrier's can move by 0.2. In that functional VASP repeated 49 formation energies to 0.02 eV on average (0.7% of their mean size), and 99 levels to under 0.01 eV (0.3% of the gap). In 59 cases from across this kind, a search with three times the starts found an HSE06 state that was over 0.1 eV lower (4% of a typical gap) at 10 of 195 charges, by up to 0.85 eV, though at none in a Mo or W dichalcogenide.", "definitions": "A defect counts as named while its guests stay near their sites and no other atom leaves its own by most of a bond. Other defects of the same atoms, such as swaps, weren't searched in full. Charge transition levels are thermodynamic, between the lowest shapes and spins found at each charge, and include the weakly screened energy of charging a sheet in vacuum. Of the band gaps, only the screened hybrid's and G₀W₀'s have that energy too, so a level just beyond another method's edge (a negative depth) can be inside a free sheet's gap. The screened hybrid's depths can be a few tenths of an eV too large, as its gap is mostly wider than G₀W₀'s and lacks spin–orbit coupling. A substrate or a dielectric would narrow the gap, and make donors and acceptors shallower. A carrier spreads over the cell if its mean weight on the outer half of the atoms is over 60% of that on all. A charge that is only such a carrier isn't counted, and a method that doesn't hold a charge has no value for its levels. A defect that is positive at mid-gap acts as a donor, and one that is negative as an acceptor, while a neutral one may still be a deep trap. There two charges are given where a level lies within 0.1 eV, and a neutral defect's spread carrier counts as given up. The screening length is 2π times the in-plane polarisability. One-electron levels are Kohn–Sham eigenvalues above that method's valence band, aligned by the far atoms with no charge correction. They're among the ten bands on either side of the last filled one, less those that spread over the cell. Without spin or spin–orbit coupling each holds two electrons. HSE06's solid reservoirs have r²SCAN+rVV10's cells, which are scaled to its own minimum unless they hold layers, chains or molecules. In a limit that is rich in one of the host's elements, the monolayer sets the other's, and no further compound is considered. A method in which the monolayer is unstable against its elements has no such limits. Heights count from the bent sheet, and nearest atoms are in Å from the defect's middle, with z along the normal. Moments are Hirshfeld's. A small v is a vacancy.", "notes": ["HSE06 suits metals poorly, so its formation energies that rest on metallic Pd are less sure, though the levels don't rest on that. In HSE06, r²SCAN+rVV10 and rev-vdW-DF2 that metal has a cohesion of about 3.0, 4.4 and 4.0 eV an atom.", "At the charge +2, r²SCAN+rVV10 didn't hold a further hole at the defect.", "In r²SCAN+rVV10 the level to the charge +1 lies well inside the valence band, and isn't listed.", "In HSE06 the level to the charge -2 lies well inside the conduction band, and isn't listed."], "host_values": {"lattice_constants_Å": {"HSE06": [5.681, 5.846], "r²SCAN+rVV10": [5.642, 5.846], "rev-vdW-DF2": [5.678, 5.882]}, "bonds_in_HSE06_Å": {"Se–Se": [2.37], "Pd–Se": [2.43, 2.44]}, "band_gap_eV": {"HSE06": 2.21, "screened hybrid": 2.8, "r²SCAN+rVV10": 1.61, "rev-vdW-DF2": 1.39, "r²SCAN+rVV10 with spin–orbit coupling": 1.6, "G₀W₀ from r²SCAN, on HSE06's structure": 2.54}, "valence_band_from_the_vacuum_eV": {"HSE06": -5.97, "screened hybrid": -6.3, "r²SCAN+rVV10": -5.61, "rev-vdW-DF2": -5.6, "r²SCAN+rVV10 with spin–orbit coupling": -5.61}, "static_screening_length_in_r²SCAN+rVV10_Å": 28.5, "formation_energy_eV_per_formula_unit": {"HSE06": -1.3, "r²SCAN+rVV10": -0.51, "rev-vdW-DF2": -0.38}}, "formation_energy_when_neutral_eV": {"from diamond-structure Ge and solid Se (P3_121)": {"HSE06": 0.74, "r²SCAN+rVV10": 0.74, "rev-vdW-DF2": 0.55}, "on the two limits": "They are lower bounds, since a guest's own compounds with the host's elements may form first, which can raise them by several eV.", "Se-rich, with Ge from diamond-structure Ge": {"HSE06": 0.74, "r²SCAN+rVV10": 0.74, "rev-vdW-DF2": 0.55}, "Pd-rich, with Ge from diamond-structure Ge": {"HSE06": 0.09, "r²SCAN+rVV10": 0.49, "rev-vdW-DF2": 0.36}}, "charge_with_the_Fermi_level_at_mid_gap": {"HSE06": "0", "screened hybrid": "0", "r²SCAN+rVV10": "0", "rev-vdW-DF2": "0"}, "charges_stable_within_the_gap": {"HSE06": [0, -1], "screened hybrid": [0, -1]}, "charge_transition_levels": [{"transition": "(0/-1)", "from_the_vacuum_eV": {"HSE06": -3.92, "screened hybrid": -4.01, "r²SCAN+rVV10": -4.0, "rev-vdW-DF2": -4.1, "r²SCAN+rVV10 with spin–orbit coupling": -3.99}, "above_the_valence_band_eV": {"HSE06": 2.05, "screened hybrid": 2.29, "r²SCAN+rVV10": 1.62, "rev-vdW-DF2": 1.5, "r²SCAN+rVV10 with spin–orbit coupling": 1.61}, "below_the_conduction_band_eV": {"HSE06": 0.16, "screened hybrid": 0.51, "r²SCAN+rVV10": 0.0, "rev-vdW-DF2": -0.11, "r²SCAN+rVV10 with spin–orbit coupling": -0.01}}], "agreement_of_the_methods": "HSE06, r²SCAN+rVV10 and rev-vdW-DF2 agree on the sign of the formation energy from the elements, and span 0.19 eV, or 26% of the largest. HSE06, screened hybrid, r²SCAN+rVV10 and rev-vdW-DF2 agree on its charge at mid-gap. From the vacuum, the 4 functionals' (0/-1) levels span 0.18 eV, or 8% of HSE06's gap.", "states": [{"charge": 0, "method": "HSE06", "net_spin_μB": 0, "structure": "One Ge lies 0.83 Å inwards and 0.13 Å sideways from a site of Se, with 1 Se at 2.34 Å and 2 Pd at 2.34 Å. The sheet bends by 0.4 Å across the cell.", "Bader_charges_e": ["Ge +0.78"], "one_electron_levels_in_the_gap_eV": {"HSE06": ["1.93: empty, 39% on Se, 34% on Pd, 27% on Ge"], "r²SCAN+rVV10 with spin–orbit coupling": ["1.32 (×2): empty"]}, "nearest_atoms": ["Ge 0.00 0.00 -0.43", "Pd -0.78 -2.21 -0.41", "Pd 2.20 0.80 -0.43", "Se -1.50 1.58 -1.28", "Se 2.80 -1.47 -1.08", "Se 1.45 -2.79 0.38", "Se 1.44 2.95 0.36", "Se -3.01 -1.48 -1.07", "Pd -3.59 0.77 -0.32"]}, {"charge": -1, "method": "HSE06", "net_spin_μB": 1, "structure": "One Ge lies 0.28 Å inwards and 0.07 Å sideways from a site of Se, with 2 Pd at 2.40 Å and 1 Se at 2.42 Å. The sheet bends by 0.2 Å across the cell.", "largest_moments_μB": ["Ge 0.40", "Pd 0.12", "Pd 0.11", "Se 0.05"], "Bader_charges_e": ["Ge +0.58"], "one_electron_levels_in_the_gap_eV": {"HSE06": ["0.22: up, filled, 63% on Se, 28% on Pd, 10% on Ge", "1.24: up, filled, 36% on Se, 33% on Ge, 31% on Pd", "0.08: down, filled, 70% on Se, 30% on Pd", "0.28: down, filled, 59% on Se, 28% on Pd, 12% on Ge", "2.14: down, empty, 44% on Se, 39% on Pd, 17% on Ge"], "r²SCAN+rVV10 with spin–orbit coupling": ["0.06 (×2): filled", "0.16 (×2): filled", "1.03: filled", "1.51: empty"]}, "charge_correction_eV": 0.66, "nearest_atoms": ["Ge 0.00 0.00 0.27", "Pd -0.71 -2.25 -0.15", "Pd 2.22 0.75 -0.25", "Se -1.37 1.47 -1.07", "Se 1.52 -2.86 0.60", "Se 1.47 2.91 0.49", "Se 2.77 -1.52 -0.91", "Se -2.88 -1.48 -0.91", "Pd -3.54 0.75 -0.19"]}], "lowest_neutral_shapes_of_the_search": [{"method": "r²SCAN+rVV10, roughly, in the small cell", "above_the_lowest_eV": 0.0, "net_spin_μB": 0, "structure": "One Ge lies 0.83 Å inwards and 0.12 Å sideways from a site of Se, with 2 Pd at 2.33 Å and 1 Se at 2.35 Å. The sheet bends by 0.3 Å across the cell."}, {"method": "r²SCAN+rVV10, roughly, in the small cell", "above_the_lowest_eV": 1.27, "net_spin_μB": 0, "structure": "One Ge lies 0.39 Å outwards and 0.96 Å sideways from a site of Se, with 2 Pd at 2.43 and 2.79 Å and 1 Se at 2.48 Å. From it, that site's other neighbours are 1 Pd at 3.39 Å."}], "run_times": ["r²SCAN+rVV10 single point in our DFT code (48 atoms): 26 s on 4 vCPUs (AMD EPYC).", "r²SCAN+rVV10 rough relaxations of the search, up to eight in turn, in our DFT code, 16 runs (48 atoms): 89 to 1,695 s each on 4 vCPUs (AMD EPYC 9755).", "relaxations with a learned potential, and not DFT (48 atoms): 9 s on one shared H100.", "r²SCAN+rVV10 single point in our DFT code, 5 runs (72 atoms): 30 to 134 s each on 16 vCPUs (AMD EPYC, AMD EPYC 9755, Intel Xeon 6975P-C).", "r²SCAN+rVV10 relaxation in our DFT code, 7 runs (72 atoms): 100 to 301 s each on 16 vCPUs (AMD EPYC 9755).", "HSE06 single point in our DFT code (72 atoms): 16 s on one H200.", "HSE06 relaxation in our DFT code, 3 runs (72 atoms): 16 to 31 s each on one H100.", "HSE06 search for a lower electronic state in our DFT code, 3 runs (72 atoms): 27 to 39 s each on one H100.", "r²SCAN+rVV10 search for a lower electronic state in our DFT code, 3 runs (72 atoms): 328 to 533 s each on 16 vCPUs (AMD EPYC 9755).", "screened hybrid single point in our DFT code (72 atoms): 26 s on one H200.", "screened hybrid single point with a search for a lower electronic state in our DFT code, 3 runs (72 atoms): 36 to 76 s each on one H100.", "rev-vdW-DF2 single point in our DFT code (72 atoms): 23 s on 16 vCPUs (AMD EPYC).", "rev-vdW-DF2 relaxation with a search for a lower electronic state in our DFT code, 3 runs (72 atoms): 83 to 199 s each on 16 vCPUs (AMD EPYC 9755, Intel Xeon 6975P-C).", "r²SCAN+rVV10 spin–orbit single point in our DFT code (72 atoms): 11 s on one H200.", "r²SCAN+rVV10 spin–orbit single point with a search for a lower electronic state in our DFT code, 3 runs (72 atoms): 18 to 31 s each on one H100."]}